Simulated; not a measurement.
{"subject": "Diffusion of O along the Σ5 (001) twist boundary of Au (fcc)", "series": ["Solutes and the host's own atoms diffusing along the Σ5 (001) twist boundary of Au (fcc), in which the moving element changes", "Diffusion of O along grain boundaries of Au (fcc), in which the boundary changes", "Diffusion of O along the Σ5 (001) twist boundary of metals, in which the host changes"], "method": "Plane-wave PAW r²SCAN, at a cutoff of 540 eV, with no spin–orbit coupling, zero-point energy, tunnelling or entropy. The periodic cell has 150 sites and one defect, 9.2 Å from its images. Its size is fixed, as are the atoms at its second boundary, 14.8 Å away on one side and 16.8 Å on the other side. The perfect crystal's cell has 108 sites, and meshes that are about as dense. A learned potential proposed the defect's forms and the hops between them, some of several atoms at once, within about 4.5 Å of the boundary. An optimiser of ours then relaxed on r²SCAN's forces the forms that might be lowest, and the forms and saddles of the lowest routes, aiming at 0.03 eV/Å, on 4 k-points and with a Gaussian smearing of 0.25 eV. Those runs had no spin. Hops in which atoms pass from site to site in a ring round the cell were left out. Each relaxed hop was traced from end to end, in steps that move no atom by more than about 1 Å, so a short one may have no points but its ends and its top. No frequencies were calculated. Each energy is a single point on 23 k-points, with a search for lower electronic states, extrapolated from a smearing of 0.15 eV. There the program solves a few k-points and interpolates to the rest, and the search's trials take a coarser mesh. The other methods are such single points on r²SCAN's deciding structures, on 23 k-points, scaled to their own volume of Au: PBEsol (510 eV, lengths × 0.9893) and RPBE (510 eV, lengths × 1.0183). Lengths, charges and moments are r²SCAN's. A route is a chain of hops that carries O on without end, at least partly along the named direction, and its migration barrier is its highest point over that defect's lowest form. Each activation energy counts from the lowest state in its own cell, so where the boundary binds the mover it can have a higher one than the crystal and still carry more. An activation energy adds the cost of forming that defect from the lowest state of O in the same cell, with the host's atoms taken from or given to the perfect crystal. O was made to travel only as an interstitial.", "known_errors": "In random cases without a gap, a second search, twice as hard and on another potential, changed the easiest direction's value by 0.03 eV on average (2% of the mean value), and by over 0.1 eV in 4 of 32, and the other direction's by 0.02 eV on average (1% of the mean value), and by over 0.1 eV in 3 of 32. In tests, mostly of metals' grain boundaries, a new search in a cell of about twice the area changed the easiest direction's value by 0.15 eV on average (8% of the mean value), and by over 0.1 eV in 7 of 12, and the other direction's by 0.13 eV on average (6% of the mean value), and by over 0.1 eV in 3 of 11. One ordered boundary or interface at 0 K isn't a real one, which is more disordered and has many routes.", "lab_check": "This sort missed its lab check, of activation energies in metals. Differences between guests in one metal were off by 0.41 eV, or 148% of their measured size. Differences between metals' self-diffusion were off by 0.50 eV, or 54% of their measured size. Most guests' measurements are of the triple product, which includes segregation, and were compared with the route's top over the guest in the perfect crystal. The median of three of our higher-energy boundaries stood for a polycrystal. Each was taken in its easiest direction, though a real polycrystal needs the harder ones too.", "clean_boundary": {"method": "r²SCAN", "crystal": "fcc", "sigma": 5, "disorientation_deg": 36.87, "energy_J_m2": 0.309, "excess_volume_A": 0.32, "work_of_separation_J_m2": 1.8, "roomiest_hole_radius_A": 2.16, "roomiest_hole_radius_in_the_bulk_A": 2.06, "repeat_in_coincidence_cells": 1, "found_by": "A search of 17,059 trials on interatomic potentials, ranked by the learned PET-MAD, varied the grains' slide, the boundary's number of atoms and its repeat, at the crystal's composition. r²SCAN relaxed the lowest candidates, and this is the lowest of those that ended soundly, or the simplest that ties with it. Another form lies within 3% of its energy."}, "doubts": ["Some of these results are doubtful; see the notes after them."], "in_the_perfect_crystal": [{"defect": "O on a site", "searched": {"PET-MAD": {"starts": 5, "forms": 1}, "r²SCAN": {"forms": 1}}, "forms": [{"form": "A", "O": {"neighbours_A": {"Au": [2.16, 2.16, 2.17]}, "next_atom_beyond_those_A": 3.16, "Voronoi_volume_A3": 16.8, "from_the_nearest_Au_site_A": 1.29, "Bader_charge_e": -0.84}, "over_the_lowest_form_eV": {"r²SCAN": 0.0}}], "lowest_form_over_the_lowest_state_of_O_here_eV": {"r²SCAN": 0.04, "PBEsol": 0.0, "RPBE": 0.0}}, {"defect": "O as an interstitial", "searched": {"PET-MAD": {"starts": 23, "forms": 2, "paths": 8}, "r²SCAN": {"forms": 2, "paths": 6}}, "forms": [{"form": "A", "O": {"neighbours_A": {"Au": [2.14, 2.14, 2.14, 2.15]}, "next_atom_beyond_those_A": 3.41, "Voronoi_volume_A3": 13.9, "Bader_charge_e": -0.89}, "over_the_lowest_form_eV": {"r²SCAN": 0.0}}, {"form": "B", "O": {"neighbours_A": {"Au": [2.3, 2.3, 2.3, 2.31, 2.31, 2.31]}, "next_atom_beyond_those_A": 3.54, "Voronoi_volume_A3": 12.2, "Bader_charge_e": -0.92}, "over_the_lowest_form_eV": {"r²SCAN": 0.53}}], "lowest_form_over_the_lowest_state_of_O_here_eV": {"r²SCAN": 0.0, "PBEsol": 0.03, "RPBE": 0.05}, "main_hops": [{"hop": 1, "between_forms": ["A", "B"], "atoms_that_move_A": [["O", 1.79]], "O_at_the_top": {"neighbours_A": {"Au": [2.15, 2.16, 2.17]}, "next_atom_beyond_those_A": 2.54, "Voronoi_volume_A3": 12.6, "Bader_charge_e": -0.9}, "top_over_its_two_ends_eV": {"r²SCAN": [0.57, 0.04]}, "top_over_the_lowest_form_eV": {"r²SCAN": 0.57}}], "lowest_route_in_any_direction": {"hops_in_a_repeat": 2, "repeat_A": 2.91, "highest_hop": 1, "migration_barrier_eV": {"r²SCAN": 0.57, "PBEsol": 0.6, "RPBE": 0.51}}}], "at_the_boundary": [{"defect": "O on a site", "searched": {"PET-MAD": {"starts": 36, "forms": 21}, "r²SCAN": {"forms": 4}}, "forms": [{"form": "A", "O": {"height_A": 0.35, "neighbours_A": {"Au": [2.11, 2.22, 2.24, 2.44]}, "next_atom_beyond_those_A": 3.06, "Voronoi_volume_A3": 16.2, "from_the_nearest_Au_site_A": 1.47, "Bader_charge_e": -0.85}, "host_atoms_well_off_their_sites": 1, "over_the_lowest_form_eV": {"r²SCAN": 0.0}}], "lowest_form_over_the_lowest_state_of_O_here_eV": {"r²SCAN": 0.24, "PBEsol": 0.25, "RPBE": 0.15}}, {"defect": "O as an interstitial", "searched": {"PET-MAD": {"starts": 138, "forms": 61, "paths": 799}, "r²SCAN": {"forms": 15, "paths": 13, "further_tops_looked_at": 48}}, "forms": [{"form": "A", "O": {"height_A": 1.81, "neighbours_A": {"Au": [2.19, 2.22, 2.23, 2.24]}, "next_atom_beyond_those_A": 3.15, "Voronoi_volume_A3": 15.0, "Bader_charge_e": -0.87}, "over_the_lowest_form_eV": {"r²SCAN": 0.0}}, {"form": "B", "O": {"height_A": 1.82, "neighbours_A": {"Au": [2.19, 2.21, 2.23, 2.23]}, "next_atom_beyond_those_A": 3.16, "Voronoi_volume_A3": 15.0, "Bader_charge_e": -0.87}, "over_the_lowest_form_eV": {"r²SCAN": 0.01}}, {"form": "C", "O": {"height_A": 1.84, "neighbours_A": {"Au": [2.18, 2.21, 2.22, 2.22]}, "next_atom_beyond_those_A": 3.18, "Voronoi_volume_A3": 14.9, "Bader_charge_e": -0.87}, "over_the_lowest_form_eV": {"r²SCAN": 0.02}}, {"form": "D", "O": {"height_A": 1.83, "neighbours_A": {"Au": [2.17, 2.21, 2.22, 2.22]}, "next_atom_beyond_those_A": 3.18, "Voronoi_volume_A3": 14.9, "Bader_charge_e": -0.87}, "over_the_lowest_form_eV": {"r²SCAN": 0.04}}, {"form": "E", "O": {"height_A": 1.87, "neighbours_A": {"Au": [2.17, 2.2, 2.22, 2.22]}, "next_atom_beyond_those_A": 3.21, "Voronoi_volume_A3": 14.9, "Bader_charge_e": -0.87}, "over_the_lowest_form_eV": {"r²SCAN": 0.04}}, {"form": "F", "O": {"height_A": 1.87, "neighbours_A": {"Au": [2.18, 2.2, 2.21, 2.22]}, "next_atom_beyond_those_A": 3.2, "Voronoi_volume_A3": 14.8, "Bader_charge_e": -0.87}, "over_the_lowest_form_eV": {"r²SCAN": 0.05}}, {"form": "G", "O": {"height_A": 0.07, "neighbours_A": {"Au": [2.16, 2.17, 2.22, 2.29]}, "next_atom_beyond_those_A": 3.0, "Voronoi_volume_A3": 14.5, "Bader_charge_e": -0.87}, "over_the_lowest_form_eV": {"r²SCAN": 0.18}}, {"form": "H", "O": {"height_A": 0.08, "neighbours_A": {"Au": [2.16, 2.16, 2.23, 2.29]}, "next_atom_beyond_those_A": 3.0, "Voronoi_volume_A3": 14.5, "Bader_charge_e": -0.87}, "over_the_lowest_form_eV": {"r²SCAN": 0.19}}, {"form": "I", "O": {"height_A": 0.09, "neighbours_A": {"Au": [2.16, 2.17, 2.23, 2.29]}, "next_atom_beyond_those_A": 2.99, "Voronoi_volume_A3": 14.5, "Bader_charge_e": -0.87}, "over_the_lowest_form_eV": {"r²SCAN": 0.2}}, {"form": "J", "O": {"height_A": 0.0, "neighbours_A": {"Au": [2.17, 2.17, 2.18, 2.18]}, "next_atom_beyond_those_A": 3.43, "Voronoi_volume_A3": 15.1, "Bader_charge_e": -0.88}, "over_the_lowest_form_eV": {"r²SCAN": 0.2}}, {"form": "K", "O": {"height_A": 0.0, "neighbours_A": {"Au": [2.17, 2.17, 2.18, 2.18]}, "next_atom_beyond_those_A": 3.41, "Voronoi_volume_A3": 15.1, "Bader_charge_e": -0.88}, "over_the_lowest_form_eV": {"r²SCAN": 0.2}}, {"form": "L", "O": {"height_A": 0.09, "neighbours_A": {"Au": [2.16, 2.17, 2.23, 2.3]}, "next_atom_beyond_those_A": 2.97, "Voronoi_volume_A3": 14.4, "Bader_charge_e": -0.87}, "over_the_lowest_form_eV": {"r²SCAN": 0.2}}], "lowest_form_over_the_lowest_state_of_O_here_eV": {"r²SCAN": 0.0, "PBEsol": 0.0, "RPBE": 0.0}, "main_hops": [{"hop": 1, "between_forms": ["H", "B"], "atoms_that_move_A": [["O", 1.95], ["Au", 0.81]], "O_at_the_top": {"height_A": 0.68, "neighbours_A": {"Au": [2.16, 2.17, 2.19]}, "next_atom_beyond_those_A": 2.69, "Voronoi_volume_A3": 14.7, "Bader_charge_e": -0.87}, "top_over_its_two_ends_eV": {"r²SCAN": [0.23, 0.41]}, "top_over_the_lowest_form_eV": {"r²SCAN": 0.42}}, {"hop": 2, "between_forms": ["L", "C"], "atoms_that_move_A": [["O", 1.99]], "O_at_the_top": {"height_A": 0.71, "neighbours_A": {"Au": [2.15, 2.17, 2.2]}, "next_atom_beyond_those_A": 2.7, "Voronoi_volume_A3": 14.7, "Bader_charge_e": -0.87}, "top_over_its_two_ends_eV": {"r²SCAN": [0.23, 0.41]}, "top_over_the_lowest_form_eV": {"r²SCAN": 0.43}}, {"hop": 3, "between_forms": ["J", "B"], "atoms_that_move_A": [["O", 2.61], ["Au", 0.97]], "O_at_the_top": {"height_A": 0.32, "neighbours_A": {"Au": [2.16, 2.18, 2.27]}, "next_atom_beyond_those_A": 2.58, "Voronoi_volume_A3": 13.8, "Bader_charge_e": -0.86}, "top_over_its_two_ends_eV": {"r²SCAN": [0.24, 0.44]}, "top_over_the_lowest_form_eV": {"r²SCAN": 0.45}}, {"hop": 4, "between_forms": ["D", "K"], "atoms_that_move_A": [["O", 2.65], ["Au", 0.96]], "O_at_the_top": {"height_A": 0.3, "neighbours_A": {"Au": [2.17, 2.18, 2.23]}, "next_atom_beyond_those_A": 2.65, "Voronoi_volume_A3": 13.9, "Bader_charge_e": -0.86}, "top_over_its_two_ends_eV": {"r²SCAN": [0.41, 0.25]}, "top_over_the_lowest_form_eV": {"r²SCAN": 0.45}}, {"hop": 5, "between_forms": ["G", "E"], "atoms_that_move_A": [["O", 2.0]], "O_at_the_top": {"height_A": 0.7, "neighbours_A": {"Au": [2.15, 2.17, 2.2]}, "next_atom_beyond_those_A": 2.69, "Voronoi_volume_A3": 14.7, "Bader_charge_e": -0.87}, "top_over_its_two_ends_eV": {"r²SCAN": [0.27, 0.41]}, "top_over_the_lowest_form_eV": {"r²SCAN": 0.45}}, {"hop": 6, "between_forms": ["C", "K"], "atoms_that_move_A": [["O", 2.6], ["Au", 0.94]], "O_at_the_top": {"height_A": 0.31, "neighbours_A": {"Au": [2.17, 2.19, 2.26]}, "next_atom_beyond_those_A": 2.59, "Voronoi_volume_A3": 13.8, "Bader_charge_e": -0.86}, "top_over_its_two_ends_eV": {"r²SCAN": [0.44, 0.25]}, "top_over_the_lowest_form_eV": {"r²SCAN": 0.45}}, {"hop": 7, "between_forms": ["J", "L"], "atoms_that_move_A": [["O", 2.21]], "O_at_the_top": {"height_A": 0.26, "neighbours_A": {"Au": [2.17, 2.2, 2.25]}, "next_atom_beyond_those_A": 2.63, "Voronoi_volume_A3": 13.8, "Bader_charge_e": -0.86}, "top_over_its_two_ends_eV": {"r²SCAN": [0.25, 0.25]}, "top_over_the_lowest_form_eV": {"r²SCAN": 0.45}}, {"hop": 8, "between_forms": ["H", "I"], "atoms_that_move_A": [["O", 1.89]], "O_at_the_top": {"height_A": 0.0, "neighbours_A": {"Au": [2.27, 2.28, 2.28, 2.29]}, "next_atom_beyond_those_A": 2.8, "Voronoi_volume_A3": 13.4, "Bader_charge_e": -0.87}, "top_over_its_two_ends_eV": {"r²SCAN": [0.27, 0.27]}, "top_over_the_lowest_form_eV": {"r²SCAN": 0.46}}], "lowest_route_along_[310]": {"hops_in_a_repeat": 6, "repeat_A": {"[310]": 6.52, "[-130]": 0.0}, "highest_hop": 8, "migration_barrier_eV": {"r²SCAN": 0.46, "PBEsol": 0.45, "RPBE": 0.44}}, "lowest_route_along_[-130]": {"hops_in_a_repeat": 6, "repeat_A": {"[310]": 0.0, "[-130]": 6.52}, "highest_hop": 6, "migration_barrier_eV": {"r²SCAN": 0.45, "PBEsol": 0.48, "RPBE": 0.4}}}], "result": {"in the perfect crystal": {"carried_in_r²SCAN_by": "O as an interstitial", "activation_energy_eV": {"r²SCAN": 0.57, "PBEsol": 0.62, "RPBE": 0.56}}, "along [310]": {"carried_in_r²SCAN_by": "O as an interstitial", "activation_energy_eV": {"r²SCAN": 0.46, "PBEsol": 0.45, "RPBE": 0.44}}, "along [-130]": {"carried_in_r²SCAN_by": "O as an interstitial", "activation_energy_eV": {"r²SCAN": 0.45, "PBEsol": 0.48, "RPBE": 0.4}}, "segregation_energy_eV_negative_if_bound": {"r²SCAN": -0.57, "PBEsol": -0.73, "RPBE": -0.46}, "easiest_top_over_the_lowest_state_in_the_perfect_crystal_eV": {"r²SCAN": -0.12, "PBEsol": -0.28, "RPBE": -0.06}, "easiest_direction_less_the_perfect_crystal_eV": {"r²SCAN": -0.12, "PBEsol": -0.17, "RPBE": -0.17}, "agreement": "The methods agree on the sign. In r²SCAN, PBEsol and RPBE the activation energy is lower along the boundary. They span 0.05 eV, or 29% of the largest.", "with_the_segregation_energy_counted": {"about": "That difference plus the segregation energy is the change in the activation energy of the flux of O, while it's dilute and in equilibrium with the perfect crystal. A strongly bound one soon fills its sites, and then gains less.", "easiest_direction_less_the_perfect_crystal_eV": {"r²SCAN": -0.69, "PBEsol": -0.9, "RPBE": -0.63}, "agreement": "The methods agree on the sign. In r²SCAN, PBEsol and RPBE that flux has a lower activation energy along the boundary. They span 0.27 eV, or 30% of the largest."}, "log10_rates": {"about": "The common logarithm of (kT/h) exp(−E/kT), per second, with that activation energy as E. The prefactor is assumed, and entropies and correlation are left out, so it may be off by a few powers of ten.", "at_100_C": {"easiest direction": {"r²SCAN": 6.8, "PBEsol": 6.8, "RPBE": 7.5, "spread": 0.7}, "perfect crystal": {"r²SCAN": 5.2, "PBEsol": 4.5, "RPBE": 5.3, "spread": 0.8}}, "at_400_C": {"easiest direction": {"r²SCAN": 9.8, "PBEsol": 9.8, "RPBE": 10.2, "spread": 0.4}, "perfect crystal": {"r²SCAN": 8.9, "PBEsol": 8.5, "RPBE": 9.0, "spread": 0.5}}}}, "structures": {"of": "O as an interstitial, at the boundary, relaxed in r²SCAN", "cell_A": [[6.5214, 6.5214, 0.0], [-6.5214, 6.5214, 0.0], [1.8342, -0.6117, 31.5686]], "boundary_at_z_A": 15.78, "symbols": "Au Au Au Au Au Au Au Au Au Au Au Au Au Au Au Au Au Au Au Au Au Au Au Au Au Au Au Au Au Au Au Au Au Au Au Au Au Au Au Au Au Au Au Au Au Au Au Au Au Au Au Au Au Au Au Au Au Au Au Au Au Au Au Au Au Au Au Au Au Au Au Au Au Au Au Au Au Au Au Au Au Au Au Au Au Au Au Au Au Au Au Au Au Au Au Au Au Au Au Au Au Au Au Au Au Au Au Au Au Au Au Au Au Au Au Au Au Au Au Au Au Au Au Au Au Au Au Au Au Au Au Au Au Au Au Au Au Au Au Au Au Au Au Au Au Au Au Au Au Au O", "lowest_form_A": [[3.94, 1.95, 0.14], [0.67, 5.21, 1.91], [4.51, 3.89, 2.27], [5.86, 1.36, 2.27], [1.98, 2.54, 2.28], [3.33, 0.02, 2.28], [3.11, 2.66, 31.35], [4.46, 5.19, 31.35], [7.1, 4.0, 31.35], [1.93, 0.01, 31.36], [3.94, 8.47, 0.14], [0.67, 11.73, 1.91], [4.51, 10.41, 2.27], [5.86, 7.88, 2.27], [1.98, 9.06, 2.28], [3.33, 6.54, 2.28], [3.11, 9.18, 31.35], [4.46, 11.71, 31.35], [7.1, 10.52, 31.35], [1.93, 6.54, 31.36], [6.58, 3.3, 4.25], [2.6, 4.59, 4.25], [5.28, 5.83, 4.25], [1.3, 0.61, 4.26], [3.94, 1.95, 4.35], [5.93, 1.31, 6.33], [3.32, -0.01, 6.33], [2.0, 2.61, 6.33], [4.62, 3.92, 6.33], [0.7, 5.22, 6.34], [3.99, 1.96, 8.38], [5.29, 5.88, 8.39], [1.38, 0.65, 8.38], [6.59, 3.27, 8.39], [2.69, 4.57, 8.4], [5.96, 1.33, 10.43], [3.37, 0.01, 10.44], [4.66, 3.93, 10.45], [2.06, 2.59, 10.44], [0.75, 5.22, 10.44], [2.72, 4.55, 12.44], [5.37, 5.94, 12.51], [1.43, 0.66, 12.54], [6.62, 3.29, 12.52], [4.05, 1.94, 12.54], [3.46, -0.09, 14.52], [4.68, 4.03, 14.5], [7.33, 5.24, 14.53], [2.11, 2.5, 14.58], [6.05, 1.45, 14.68], [2.78, 4.49, 16.48], [6.27, 5.86, 16.96], [0.96, 2.01, 17.04], [3.48, 0.92, 17.01], [5.19, 3.16, 17.02], [1.72, -0.0, 19.04], [4.35, 5.19, 19.01], [2.99, 2.71, 19.05], [7.01, 3.95, 19.03], [5.67, 1.26, 19.03], [3.72, 0.68, 21.09], [5.01, 3.27, 21.09], [1.11, 1.95, 21.14], [6.32, 5.86, 21.13], [2.4, 4.59, 21.11], [5.68, 1.33, 23.17], [6.99, 3.93, 23.18], [1.78, 0.02, 23.18], [4.38, 5.22, 23.19], [3.08, 2.63, 23.17], [5.05, 3.28, 25.24], [6.37, 5.89, 25.24], [7.66, 1.98, 25.23], [3.76, 0.68, 25.24], [2.45, 4.58, 25.25], [5.74, 1.33, 27.29], [1.82, 0.04, 27.3], [7.03, 3.94, 27.3], [4.44, 5.24, 27.3], [3.12, 2.63, 27.3], [2.49, 4.6, 29.28], [7.68, 1.95, 29.38], [5.14, 3.25, 29.37], [6.38, 5.94, 29.38], [3.84, 0.71, 29.37], [6.58, 9.82, 4.25], [2.6, 11.11, 4.25], [5.29, 12.36, 4.24], [1.3, 7.14, 4.26], [3.94, 8.48, 4.35], [5.93, 7.82, 6.32], [3.31, 6.51, 6.33], [2.0, 9.14, 6.33], [4.62, 10.44, 6.33], [0.7, 11.74, 6.34], [3.99, 8.48, 8.38], [5.3, 12.39, 8.39], [1.38, 7.18, 8.38], [6.6, 9.78, 8.38], [2.69, 11.09, 8.39], [5.97, 7.83, 10.44], [3.36, 6.55, 10.45], [4.68, 10.43, 10.44], [2.05, 9.14, 10.44], [0.74, 11.75, 10.44], [2.72, 11.08, 12.45], [5.37, 12.42, 12.46], [1.39, 7.25, 12.5], [6.66, 9.72, 12.52], [4.05, 8.49, 12.52], [3.3, 6.55, 14.46], [4.75, 10.48, 14.49], [7.34, 11.71, 14.46], [2.18, 9.2, 14.6], [5.89, 7.82, 14.83], [2.45, 11.16, 16.74], [5.73, 12.49, 16.58], [1.15, 8.41, 17.0], [3.74, 7.21, 17.04], [4.95, 9.74, 17.07], [1.82, 6.63, 19.15], [4.3, 11.78, 18.98], [3.03, 9.21, 19.07], [6.85, 10.37, 19.17], [5.63, 7.78, 19.13], [3.72, 7.18, 21.16], [4.99, 9.8, 21.16], [1.09, 8.52, 21.13], [6.31, 12.42, 21.11], [2.41, 11.13, 21.12], [5.68, 7.83, 23.19], [6.99, 10.46, 23.18], [1.76, 6.54, 23.18], [4.38, 11.77, 23.19], [3.07, 9.16, 23.19], [5.06, 9.8, 25.24], [6.36, 12.42, 25.23], [7.66, 8.5, 25.23], [3.75, 7.2, 25.24], [2.44, 11.11, 25.25], [5.73, 7.85, 27.29], [1.81, 6.56, 27.29], [7.03, 10.46, 27.3], [4.44, 11.76, 27.3], [3.12, 9.15, 27.3], [2.49, 11.12, 29.28], [7.67, 8.48, 29.38], [5.14, 9.77, 29.37], [6.38, 12.46, 29.38], [3.83, 7.23, 29.37], [1.06, 5.23, 17.6]], "top_of_the_easiest_route_A": [[3.94, 1.95, 0.14], [0.67, 5.21, 1.91], [4.51, 3.89, 2.27], [5.86, 1.36, 2.27], [1.98, 2.54, 2.28], [3.33, 0.02, 2.28], [3.11, 2.66, 31.35], [4.46, 5.19, 31.35], [7.1, 4.0, 31.35], [1.93, 0.01, 31.36], [3.94, 8.47, 0.14], [0.67, 11.73, 1.91], [4.51, 10.41, 2.27], [5.86, 7.88, 2.27], [1.98, 9.06, 2.28], [3.33, 6.54, 2.28], [3.11, 9.18, 31.35], [4.46, 11.71, 31.35], [7.1, 10.52, 31.35], [1.93, 6.54, 31.36], [6.55, 3.29, 4.25], [2.57, 4.59, 4.25], [5.26, 5.83, 4.26], [1.27, 0.6, 4.25], [3.92, 1.95, 4.35], [5.88, 1.29, 6.32], [3.26, -0.03, 6.32], [1.94, 2.6, 6.32], [4.56, 3.91, 6.33], [0.66, 5.2, 6.33], [3.9, 1.93, 8.37], [5.21, 5.85, 8.39], [1.3, 0.64, 8.38], [6.52, 3.24, 8.38], [2.6, 4.54, 8.4], [5.87, 1.26, 10.44], [3.26, -0.01, 10.44], [4.56, 3.87, 10.43], [1.94, 2.58, 10.44], [0.64, 5.2, 10.46], [2.58, 4.53, 12.45], [5.26, 5.85, 12.43], [1.27, 0.66, 12.52], [6.48, 3.18, 12.49], [3.93, 1.89, 12.51], [3.2, -0.07, 14.52], [4.57, 3.88, 14.51], [7.14, 5.18, 14.5], [2.04, 2.59, 14.52], [5.81, 1.27, 14.86], [2.52, 4.4, 16.72], [6.56, 5.83, 17.06], [1.28, 1.86, 17.04], [3.9, 0.72, 17.02], [5.16, 3.31, 17.08], [1.98, -0.04, 19.06], [4.46, 5.2, 19.07], [3.18, 2.63, 19.07], [7.14, 3.95, 19.08], [5.81, 1.29, 19.13], [3.86, 0.66, 21.13], [5.16, 3.28, 21.14], [1.26, 1.98, 21.13], [6.48, 5.87, 21.13], [2.56, 4.59, 21.14], [5.82, 1.32, 23.18], [7.12, 3.93, 23.18], [1.9, 0.01, 23.18], [4.51, 5.24, 23.19], [3.2, 2.63, 23.19], [5.15, 3.28, 25.23], [6.46, 5.89, 25.24], [7.76, 1.98, 25.24], [3.85, 0.67, 25.24], [2.54, 4.59, 25.25], [5.8, 1.33, 27.29], [1.88, 0.04, 27.3], [7.09, 3.94, 27.3], [4.5, 5.24, 27.3], [3.19, 2.63, 27.29], [2.53, 4.6, 29.28], [7.71, 1.95, 29.37], [5.17, 3.25, 29.37], [6.41, 5.93, 29.38], [3.87, 0.71, 29.38], [6.55, 9.81, 4.25], [2.57, 11.11, 4.25], [5.26, 12.35, 4.25], [1.28, 7.13, 4.25], [3.92, 8.47, 4.35], [5.88, 7.81, 6.33], [3.26, 6.5, 6.33], [1.95, 9.12, 6.33], [4.56, 10.43, 6.33], [0.65, 11.72, 6.34], [3.9, 8.46, 8.38], [5.22, 12.37, 8.38], [1.3, 7.15, 8.38], [6.52, 9.77, 8.38], [2.6, 11.07, 8.39], [5.86, 7.82, 10.42], [3.24, 6.5, 10.45], [4.57, 10.42, 10.44], [1.93, 9.09, 10.44], [0.64, 11.72, 10.43], [2.6, 11.08, 12.42], [5.24, 12.4, 12.55], [1.27, 7.16, 12.6], [6.48, 9.71, 12.53], [3.9, 8.47, 12.47], [3.48, 6.46, 14.36], [4.5, 10.4, 14.51], [7.14, 11.6, 14.54], [1.92, 9.2, 14.49], [5.96, 7.83, 14.89], [2.63, 11.09, 16.65], [6.41, 12.43, 17.03], [1.12, 8.6, 17.06], [4.15, 7.23, 17.14], [5.31, 9.81, 17.02], [1.94, 6.56, 19.07], [4.5, 11.71, 19.02], [3.19, 9.18, 18.98], [7.2, 10.52, 19.03], [5.9, 7.85, 19.13], [3.88, 7.21, 21.11], [5.17, 9.81, 21.1], [1.26, 8.5, 21.13], [6.47, 12.39, 21.13], [2.58, 11.09, 21.12], [5.81, 7.84, 23.17], [7.12, 10.46, 23.19], [1.9, 6.54, 23.18], [4.51, 11.75, 23.18], [3.21, 9.15, 23.18], [5.15, 9.8, 25.24], [6.46, 12.41, 25.24], [7.76, 8.5, 25.24], [3.85, 7.2, 25.24], [2.54, 11.11, 25.25], [5.8, 7.85, 27.29], [1.88, 6.56, 27.3], [7.09, 10.46, 27.3], [4.5, 11.76, 27.3], [3.19, 9.15, 27.3], [2.52, 11.12, 29.28], [7.71, 8.48, 29.37], [5.17, 9.78, 29.38], [6.41, 12.46, 29.38], [3.87, 7.23, 29.38], [2.25, 6.9, 16.09]]}, "notes_on_the_results": {"doubts": ["For O on a site, at the boundary: in its lowest form the two sides have sheared by 0.4 Å, which one defect couldn't do to a wide boundary, so its energy depends on the cell's coverage."]}, "run_times": ["search for forms and paths on the learned potential PET-MAD, 24 runs (108 to 151 atoms): 2 to 1,475 s each on 8 vCPUs (AMD EPYC, Intel Xeon).", "search for forms and paths on the learned potential PET-MAD (151 atoms): 4,541 s on 16 vCPUs (Intel Xeon).", "force constants on the learned potential PET-MAD, from which DFT's optimiser starts, 18 runs (150 to 151 atoms): 36 to 140 s each on 8 vCPUs (AMD EPYC, Intel Xeon).", "r²SCAN relaxations of forms, paths and saddles in the DFT code, 24 runs (150 to 151 atoms): 12 to 120 s each on one H100.", "r²SCAN single point, with a search for lower electronic states, in the DFT code, 26 runs (108 to 151 atoms): 44 to 67 s each on one H100.", "PBEsol stresses of the perfect crystal, for its lattice, in the DFT code (1 atoms): 5 s on 16 vCPUs (AMD EPYC).", "PBEsol single point, with a search for lower electronic states, in the DFT code, 11 runs (108 to 151 atoms): 25 to 49 s each on one H100.", "RPBE stresses of the perfect crystal, for its lattice, in the DFT code (1 atoms): 8 s on 16 vCPUs (AMD EPYC).", "RPBE single point, with a search for lower electronic states, in the DFT code, 11 runs (108 to 151 atoms): 16 to 44 s each on one H100.", "r²SCAN relaxations of forms, paths and saddles in the DFT code (108 atoms): 363 s on 8 vCPUs (Intel Xeon).", "r²SCAN relaxations of forms, paths and saddles in the DFT code, 10 runs (109 atoms): 175 to 3,113 s each on 16 vCPUs (AMD EPYC, Intel Xeon).", "r²SCAN single point, with a search for lower electronic states, in the DFT code (108 atoms): 383 s on 16 vCPUs (AMD EPYC 9755).", "PBEsol single point, with a search for lower electronic states, in the DFT code (108 atoms): 164 s on 16 vCPUs (Intel Xeon 6975P-C).", "RPBE single point, with a search for lower electronic states, in the DFT code (108 atoms): 432 s on 16 vCPUs (Intel Xeon Platinum 8124M)."]}